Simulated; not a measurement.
{"formula": "Na3AgU2S6", "space_group": "C2/m", "property": "Bader charges", "method": {"name": "r²SCAN, with Bader's analysis of the density", "program": "our DFT code", "known_error": "In our tests on over 100 crystals, our DFT code's and VASP's mean charges of an element differed by 0.01 e in the median, and by about 0.3 e at most, in perchlorates, where our DFT code's match a calculation with all the electrons."}, "notes": ["A Bader charge is not an oxidation state: in a salt it's usually smaller, and in an alloy it also counts how the atoms share the space.", "Our own script averages the atoms' charges, and gives any maximum of the density on a bond between two like atoms of a non-metal or metalloid to those atoms.", "Electrons between the atoms, as in an electride, count as an atom's unless the density has a maximum there.", "The values leave out spin–orbit coupling.", "The remaining notes are on the crystal's structure and ground state.", "A partly filled 5f shell has several states in r²SCAN, and a calculation can end in one that is up to 0.1 eV per atom above the lowest, with another gap and another ranking of the magnetic orders.", "The ground state's moments on uranium are the spins alone, without the orbital moments that spin–orbit coupling brings. The real moments on uranium, and their order, may be quite different, or they may vanish.", "r²SCAN puts the filled 5f levels of uranium too high and the empty ones too low, which can close a gap, and then makes its magnetic order unreliable.", "The ground state's two gaps alone don't show whether spin–orbit coupling has inverted the bands.", "r²SCAN can give a metal moments that are too large, or that the real one lacks, and can choose the wrong order."], "caution": "The crystal's structure or ground state is in some doubt; see the notes after the results.", "values": {"mean_charges_e": {"Na": 0.87, "Ag": 0.49, "U": 2.1, "S": -1.21}, "mean_basin_volumes_Å3": {"Na": 9.4, "Ag": 20.2, "U": 19.4, "S": 30.9}}, "structure": {"cell": {"a": 6.901, "b": 11.925, "c": 7.006, "beta": 109.2}, "sites": [["Na", "2a", 0, 0, 0], ["Na", "4g", 0, 0.341, 0], ["Ag", "2d", 0, 0.5, 0.5], ["U", "4h", 0, 0.1674, 0.5], ["S", "4i", 0.2259, 0, 0.7311], ["S", "8j", 0.2468, 0.1756, 0.2694]], "relaxed_in": "r²SCAN", "starting_structure": "a calculated one from the Alexandria database"}, "ground_state": {"method": "r²SCAN", "program": "our DFT code", "energy_above_hull_meV_per_atom": 7, "magnetic_order": "ferromagnetic", "kind_of_order_is_decided_in_this_method": false}, "notes_on_the_results": {"notes": ["The remaining notes are on the crystal's structure and ground state.", "The magnetic order is undecided, since the lowest states are too close to rank with confidence.", "The ground state's bands, in r²SCAN, touch or overlap only slightly, and that functional can close a real gap."]}, "run_times": {"this_property": ["Our DFT code, r²SCAN single point with Bader charges (12 atoms, 336 k-points, spin-polarised): 76 s on 16 vCPUs (Intel Xeon)."]}}